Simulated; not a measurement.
{"formula": "Y2Si", "space_group": "Cmcm", "property": "magnetic ground state among collinear orders", "method": {"name": "r²SCAN", "program": "dft", "known_error": "On metals with no moment on V to Ni or in an f shell in our tests, it told rightly whether a magnet has a net moment or is an antiferromagnet in 4 of 7, gave moments to 7 of 18 that have no magnetic order, and made weak magnets' moments several times too large. Its competing phases and elements may have used one too. Put on one zero, their energies agreed within 0.13 meV per atom in nine of ten, but about one magnetic run in fifty ended in another state."}, "structure": {"cell": {"a": 4.187, "b": 11.658, "c": 6.424}, "sites": [["Y", "4a", 0, 0, 0], ["Y", "4c", 0, 0.29, 0.25], ["Si", "4c", 0, 0.6151, 0.25]], "relaxed_in": "r²SCAN", "starting_structure": "a calculated one from the Alexandria database"}, "values": {"magnetic_order": "none", "kind_of_order_is_decided_in_this_method": true, "net_moment_μB_per_formula_unit": 0.0}, "ground_state": {"method": "r²SCAN", "program": "dft", "energy_above_hull_meV_per_atom": 79}, "notes_on_the_results": {"notes": ["No lower state came from starting with parallel spins."]}}